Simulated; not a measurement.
{"formula": "Sr3AsP", "space_group": "P2_1/c", "property": "refractive index and optical absorption", "method": {"name": "r²SCAN+rVV10 by independent particles, moved to HSE06's gap, without excitons, local fields, phonons or spin–orbit coupling", "program": "dft", "known_error": "In our tests on 54 crystals with direct gaps over 1.2 eV, it missed the refractive index measured below the gap by 3% on average, while Abbe numbers were about a quarter too high, and absorption near the edge was often only half the measured."}, "notes": ["The onsets share the error of HSE06's gap. In our tests on 150 semiconductors to which it gave 1 to 4 eV, HSE06 missed the measured gap by 0.3 eV on average, and was up to about 1 eV too narrow in ionic ones."], "caution": "Some of these results are doubtful; see the notes after them.", "values": {"refractive_index_at_long_wavelengths": 2.77, "electronic_permittivity": 7.68, "refractive_index_at_589_nm": 3.5, "refractive_index_at_589_nm_by_polarisation": {"along b": 3.41, "at 34° from c": 3.48, "at 26° from a": 3.6}, "birefringence_at_long_wavelengths": 0.039, "birefringence_at_589_nm": 0.196, "abbe_number": null, "onset_of_direct_absorption_at_1_per_μm_eV": 1.47, "onset_above_band_gap_eV": 0.32, "onset_of_direct_absorption_at_10_per_μm_eV": 2.18, "direct_absorption_at_589_nm_per_μm": 7.3, "efficiency_of_an_ideal_solar_cell_0.5_μm_thick_by_direct_absorption_percent": 26.3}, "structure": {"cell": {"a": 8.875, "b": 8.351, "c": 8.576, "beta": 98.25}, "sites": [["Sr", "4e", 0.0609, 0.009, 0.2241], ["Sr", "4e", 0.2775, 0.1129, 0.5882], ["Sr", "4e", 0.3754, 0.6969, 0.4965], ["As", "4e", 0.4166, 0.0727, 0.2639], ["P", "4e", 0.0557, 0.7196, 0.0117]], "relaxed_in": "r²SCAN+rVV10", "starting_structure": "a calculated one from the Alexandria database"}, "ground_state": {"method": "r²SCAN+rVV10", "program": "dft", "energy_above_hull_meV_per_atom": 30, "magnetic_order": "none"}, "notes_on_the_results": {"notes": ["Every transition is moved up by 0.24 eV, which makes the least direct gap 1.15 eV, as in HSE06. That is also its band gap.", "The transition across r²SCAN+rVV10's least direct gap, at Γ, is weak: its Kane energy 2|p|²/m is 0.54 eV, as a mean over polarisations. The first transition at that point whose mean Kane energy is 1 eV or more lies 0.80 eV higher.", "Direct absorption that is under 1 per μm, but can still matter in a thick piece, begins at the least direct gap of 1.15 eV.", "Some polarisation reaches 1 per μm at 1.23 eV, and at 1.57 eV all of them do, a spread of 0.34 eV. The first polarisation lies along b and the last nearly perpendicular to the bc plane, 90° apart.", "Up to 8 eV, the mean ε₂, smoothed, has a peak of 8.8 at 2.7 eV.", "Light of 589 nm lies above the direct gap, so the index there is the real part of a complex one, which we haven't tested and which can change fast with the wavelength. The mean index rises by 0.2019 from 656 to 486 nm, for an Abbe number of 12.4, which doesn't count, since the crystal absorbs at or near those wavelengths.", "Sunlight (AM1.5G) offers 42.4 mA/cm² above the band gap of 1.15 eV, of which a film 500 nm thick on a mirror, with no reflection at its front, absorbs 33.5. With only the radiative loss of a perfect absorber with that gap, a film's efficiency would be 26.3%.", "The remaining notes are on the crystal's structure and ground state.", "At its size, the gap in r²SCAN+rVV10 is typically 20 to 40% too narrow, by our tests, and can be under half the real one."]}, "run_times": {"this_property": ["HSE06 single point with band energies (20 atoms, 24 k-points, bands at 4 k-points): 35 s on 32 vCPUs (AMD EPYC).", "r²SCAN+rVV10 single point with independent-particle optics, 2 runs (20 atoms, 54 k-points): 32 s (1 k-point for the optics, 93 empty bands) and 13 min (169 empty bands) on 16 vCPUs (AMD EPYC).", "Together these used 4.0 vCPU-hours."]}}